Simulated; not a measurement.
{"formula": "GaAlO3", "space_group": "Pna2_1", "property": "surface energy and band edges", "of": {"face": "(1 0 0)", "termination": "3 O, with 2 O at 0.60 Å beneath it as cut"}, "method": {"name": "r²SCAN on a slab, with HSE06 for the band edges that are marked so", "program": "dft", "known_error": "In our tests on ten faces, ionisation energies were on average 0.4 eV off in HSE06 and 0.8 in r²SCAN, and up to 1.1 and 1.7 too low (MgO), and seven faces' affinities 0.3 and 0.4 eV off on average, and up to 0.9 and 1.2; the surface energy is untested."}, "notes": ["The band edges are the crystal's own, and leave out the face's states in the gap.", "The cut parts a slightly buckled plane of atoms, and a face that ends in the whole plane can have very different values.", "The cut breaks 13.0 Ga–O (1.81 to 2.01 Å) and 7.8 Al–O (1.83 to 2.19 Å) bonds per nm², for the two new faces together.", "The slab is bare and stoichiometric. A learned potential (PET-OMat) chose its cut and starting positions, from which r²SCAN relaxed it, with its middle held. A reconstruction may have been missed.", "The remaining notes are on the crystal's structure and ground state.", "The gap in r²SCAN is typically 20 to 30% too narrow, by our tests."], "caution": "Some of these results are doubtful; see the notes after them.", "values": {"surface_energy_J_per_m2": 2.05, "ionisation_energy_eV": 7.78, "electron_affinity_eV": 3.62, "ionisation_energy_hse06_eV": 8.55, "electron_affinity_hse06_eV": 3.26, "gap_at_face_eV": 2.29, "filled_surface_states_above_valence_top_eV": 0.91, "empty_surface_states_below_conduction_bottom_eV": 0.97, "tensile_surface_stress_averaged_over_directions_N_per_m": 2.2, "outer_atoms_move_out_from_slab_middle_A": {"O": {"least": -0.3, "greatest": 0.23}}}, "structure": {"cell": {"a": 4.94, "b": 8.513, "c": 9.063}, "sites": [["Ga", "4a", 0.1811, 0.1495, 0], ["Ga", "4a", 0.1848, 0.8421, 0.1862], ["Al", "4a", 0.1787, 0.4659, 0.2016], ["Al", "4a", 0.1888, 0.1576, 0.4093], ["O", "4a", 0.0175, 0.6793, 0.0592], ["O", "4a", 0.0301, 0.3359, 0.0597], ["O", "4a", 0.0372, 0.0126, 0.5605], ["O", "4a", 0.1491, 0.8308, 0.8223], ["O", "4a", 0.1511, 0.5073, 0.7909], ["O", "4a", 0.1685, 0.155, 0.7954]], "relaxed_in": "r²SCAN", "starting_structure": "a calculated one from the Materials Project", "slab": {"atoms": 200, "thickness_A": 24.7, "surface_cell": {"a": 8.51, "b": 9.06, "gamma": 90.0}}}, "ground_state": {"method": "r²SCAN", "program": "dft", "energy_above_hull_meV_per_atom": 30, "magnetic_order": "none"}, "notes_on_the_results": {"notes": ["Relaxing forms new Ga–O bonds of 1.95 Å in place of severed ones.", "Another cut of this face, which the learned potential puts about as low or lower, wasn't calculated to the end or failed a check."]}, "run_times": {"this_property": ["The learned potential PET-OMat, first guess at the structure, which DFT may not use (40 atoms): 12 s on 4 vCPUs (AMD EPYC).", "The learned potential PET-OMat, screening and relaxations of candidate slabs, 5 runs: from 71 s (at most 128 atoms, 1 face) to 5.2 min (at most 128 atoms, 9 faces) on 16 vCPUs, summing to 17 min.", "r²SCAN single point, 14 runs: from 16 s (80 atoms, 6 k-points, cell with vacuum) to 13 min (200 atoms, 42 k-points, cell with vacuum) on 16 vCPUs (AMD EPYC), summing to 30 min.", "r²SCAN single point, 4 runs (40 atoms): from 27 s (45 k-points) to 36 s (36 k-points) on 4 vCPUs (AMD EPYC), summing to 2.1 min.", "r²SCAN relaxation in a fixed cell, 6 runs (cell with vacuum): from 36 s (80 atoms, 8 k-points, 6 steps) to 2.3 min (200 atoms, 4 k-points, 9 steps) on 16 vCPUs (AMD EPYC), summing to 7.6 min.", "r²SCAN single point with band energies, 3 runs (cell with vacuum): from 2.0 min (120 atoms, 15 k-points, bands at 18 k-points) to 5.0 min (200 atoms, 9 k-points, bands at 14 k-points) on 16 vCPUs (AMD EPYC), summing to 12 min.", "r²SCAN single point with band energies, 2 runs (40 atoms, bands at 1 k-point): 23 s (16 k-points) and 33 s (45 k-points) on 4 vCPUs (AMD EPYC).", "HSE06 single point with band energies (40 atoms, 16 k-points, bands at 1 k-point): 34 s on 16 vCPUs (AMD EPYC).", "HSE06 single point, 2 runs (cell with vacuum): 83 s (80 atoms, 6 k-points) and 2.4 min (120 atoms, 4 k-points) on 16 vCPUs (AMD EPYC).", "Together these used 19 vCPU-hours.", "These runs were for 5 cuts of its faces together."]}}